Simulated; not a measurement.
{"material": "amorphous SiO₂/largely crystalline HfO₂ with an oxide layer of 75% Ge and 25% Ti", "family": "dipole layers between amorphous silica and largely crystalline hafnia", "design": {"dopant": "Ge", "codopant": "Ti", "share": 25}, "added_cations_1e14_per_cm2": {"Ge": 5.44, "Ti": 1.81}, "method": "Learned potentials made this structure. NEP89 quenched the two films, and PET-MAD relaxed them, and then, with every mass set to 25 u, melted the middle of the stack at 5000 K, held it at 3200 K for 4.5 ps, cooled it to 1400 K in 9 ps and then to 100 K, and relaxed it. r²SCAN at 500 eV (PAW, Γ point, dipole correction) then relaxed it for up to 12 steps, towards 0.12 eV/Å. Atoms tagged 0 stayed where the potentials put them, and those tagged 2 moved as one body. The undoped stacks' and crystalline oxides' values were calculated beforehand in the DFT code, with the same PAW files. A threshold shift is the vacuum step of a blank, which is the same stack with a layer of HfO₂, less this stack's.", "check_against_measurements": "This method missed its check: for six elements, differences between mean shifts were 0.32 V off, where 0.25 was allowed and predicting no change gives 0.44. That supports a large change's direction, and not its size. The other quantities are unchecked. No measured shift was compared for Ge. Measured with Ti alone, in other stacks: about +0.25 V for 1 nm of its oxide (Maeng et al., Applied Physics Letters 96, 082905, 2010).", "limits": "There is no silicon channel, gate metal or fixed charge, and the layer was put at the interface by hand. The potentials have no explicit long-range electrostatics. PET-MAD's energies favour large dipoles more than r²SCAN's do, so it probably exaggerates differences between layers. The slab's free faces can set its gap. The melt's height is fixed by an assumed volume for each oxide, which the added thickness mostly repeats.", "note": "This is one small glass. Its step scatters from glass to glass by 0.6 to 1.2 V, depending on the layer, so only the mean of many is a prediction. A state's shares are as the DFT code divides it among the atoms, and another division would give other shares.", "zero_of_the_shifts": "The blank only adds HfO₂ to HfO₂, which should shift nothing, yet its vacuum step lies 0.26 ± 0.05 V from that of the stack with no layer, for an unknown cause. So the zero of these shifts is unsure by about that much, and those from the blank were mostly more negative than the measured ones. This layer's mean shift is negative from the blank and positive from the stack with no layer, so the calculation doesn't show which way it moves a threshold.", "threshold_shift_of_all_cells_V": {"mean": -0.03, "standard_error": 0.064, "cells": 124, "mean_from_the_stack_with_no_layer": 0.237}, "r2SCAN": {"vacuum_step_hafnia_less_silica_eV": -1.784, "slab_gap_eV": 2.857, "highest_filled_state_shares": {"Si": 0.02, "O": 0.96, "Hf": 0.01, "Ge": 0.01, "Ti": 0.0}, "lowest_empty_state_shares": {"Si": 0.0, "O": 0.17, "Hf": 0.02, "Ge": 0.0, "Ti": 0.8}, "threshold_shift_V": 0.379, "largest_force_left_eV_per_angstrom": 0.119, "dopants": {"Ge": {"effective_coordination_number": 4.12, "oxygen_bond_angstrom": 1.765, "share_of_its_oxygens_on_Si": 0.33, "share_of_its_oxygens_on_Hf": 0.58}, "Ti": {"effective_coordination_number": 5.49, "oxygen_bond_angstrom": 1.977, "share_of_its_oxygens_on_Si": 0.2, "share_of_its_oxygens_on_Hf": 0.9}}, "Si_O_Si_bridges": 40, "oxygens_on_one_Si": 16, "O_O_bonds": 0}, "structure_from_the_learned_potentials": {"cell_angstrom": [10.5, 10.5, 29.0], "elements": "Si O Si O O Si Si O Si O O O O Si O Si O O O O Si O Si O O Si Si Si O O O O Si O O Si O O O Si O O O Si O Si O O O O O O O Si Si O O O O O O O Si Si Si O Si O O Si O O O Hf O O O Hf Hf O Hf O O O O O O O O O O Hf O O O Hf O O O Hf O O O O O Hf O O O Hf O Hf O Hf Hf O Hf O O O O O Hf Hf O Hf Hf O O O Hf O Hf Hf O O Hf O O O Hf O Hf Hf O Ge O Ti Ge O O O O O Ge Ge O O O O O O Ge Ge O O Ti O", "tags": "000011000110111111111010000111101010110101001101010011001110000000001100122111212212122122211111112122112221221221221211122211112212211221222111111111111111111111111111", "positions_angstrom": [[4.75, 7.036, 8.584], [2.42, 5.132, 5.838], [0.911, 1.338, 6.102], [9.968, 1.146, 5.334], [9.64, 7.846, 14.774], [7.111, 5.453, 9.2], [4.015, 5.354, 6.215], [6.361, 6.863, 8.794], [9.177, 10.267, 5.766], [2.397, 6.652, 14.467], [4.363, 2.457, 11.057], [8.077, 5.046, 7.936], [5.231, 4.704, 11.994], [4.415, 0.824, 10.99], [9.61, 2.362, 13.457], [3.07, 7.98, 13.819], [3.184, 4.556, 10.139], [2.9, 7.879, 12.201], [4.657, 0.603, 9.394], [1.74, 8.787, 9.795], [1.859, 4.9, 9.248], [4.184, 5.686, 7.824], [3.053, 8.638, 10.769], [8.884, 2.545, 8.048], [4.571, 6.675, 5.427], [6.017, 2.934, 6.19], [1.333, 4.062, 6.431], [8.339, 1.359, 10.644], [5.204, 2.479, 15.149], [8.23, 5.654, 10.366], [3.252, 10.213, 11.181], [9.097, 10.41, 7.406], [2.302, 5.051, 14.698], [2.568, 8.235, 5.446], [2.642, 0.635, 16.463], [8.727, 3.839, 7.075], [9.425, 4.172, 19.896], [7.078, 1.276, 9.647], [7.56, 3.459, 5.986], [9.815, 6.061, 10.41], [10.188, 4.301, 6.438], [8.482, 2.888, 11.202], [1.618, 2.688, 5.596], [0.97, 7.788, 8.799], [1.907, 6.444, 8.759], [9.937, 1.445, 16.843], [4.386, 8.223, 7.523], [5.648, 5.641, 14.969], [6.209, 0.022, 7.442], [9.667, 0.862, 9.859], [0.701, 8.116, 7.264], [10.209, 9.089, 5.246], [0.405, 4.864, 10.047], [4.656, 4.041, 10.659], [6.171, 10.5, 5.812], [0.667, 1.459, 7.702], [10.044, 7.323, 9.409], [8.163, 0.342, 11.884], [4.148, 7.69, 9.973], [5.818, 1.536, 5.351], [7.659, 10.104, 5.236], [1.819, 3.884, 7.953], [4.148, 8.184, 5.9], [5.887, 1.155, 8.552], [1.2, 8.951, 5.96], [4.926, 4.071, 5.798], [9.696, 1.158, 8.292], [5.078, 9.391, 5.311], [7.119, 7.908, 16.111], [8.372, 3.157, 12.806], [1.77, 10.483, 5.972], [5.759, 2.565, 7.761], [6.466, 2.072, 18.1], [4.197, 2.501, 23.339], [0.197, 9.504, 21.751], [1.332, 4.273, 20.046], [0.329, 0.471, 17.849], [5.132, 9.607, 19.736], [6.863, 7.75, 22.236], [8.999, 5.945, 18.065], [4.199, 5.999, 23.338], [3.054, 0.751, 23.761], [6.603, 4.086, 19.998], [5.496, 7.749, 23.709], [0.829, 4.525, 14.104], [0.199, 6.003, 21.751], [5.447, 9.503, 21.753], [6.415, 9.467, 18.233], [0.244, 4.25, 23.706], [7.973, 2.5, 21.948], [7.975, 6.001, 21.946], [2.651, 4.462, 18.171], [6.533, 7.726, 20.087], [8.418, 0.89, 16.536], [1.752, 2.565, 18.39], [5.144, 6.036, 19.651], [2.378, 4.614, 16.238], [1.252, 0.761, 20.118], [8.303, 4.251, 23.759], [7.951, 4.267, 18.385], [5.444, 2.502, 21.752], [3.055, 7.752, 23.76], [3.397, 4.242, 13.86], [9.285, 7.807, 19.742], [0.194, 2.5, 21.748], [9.448, 2.5, 23.336], [3.052, 4.251, 23.764], [7.286, 3.896, 16.526], [5.494, 4.25, 23.708], [9.451, 9.5, 23.339], [6.406, 0.773, 20.162], [9.448, 6.0, 23.336], [0.247, 0.752, 23.708], [8.959, 6.516, 13.503], [1.612, 4.251, 22.235], [2.725, 9.502, 21.949], [8.69, 9.367, 15.58], [5.447, 6.0, 21.751], [1.318, 6.199, 18.254], [10.449, 0.126, 15.446], [3.996, 4.304, 19.915], [8.305, 0.753, 23.763], [4.199, 9.501, 23.338], [6.862, 0.751, 22.238], [6.507, 5.92, 18.23], [0.005, 9.536, 19.511], [7.7, 7.613, 18.324], [1.752, 1.629, 13.972], [2.722, 2.502, 21.95], [2.726, 6.0, 21.949], [5.115, 2.581, 19.638], [5.495, 0.752, 23.71], [1.611, 0.75, 22.234], [10.362, 6.044, 19.657], [4.47, 3.405, 17.723], [7.974, 9.501, 21.955], [1.614, 7.751, 22.235], [3.957, 0.739, 19.204], [8.305, 7.748, 23.763], [0.246, 7.752, 23.707], [6.861, 4.251, 22.235], [1.294, 7.707, 20.182], [5.328, 4.084, 13.853], [7.757, 0.481, 18.468], [1.97, 9.156, 18.278], [5.823, 2.959, 16.649], [3.969, 7.944, 19.852], [2.235, 0.72, 18.222], [6.881, 0.612, 13.05], [7.2, 7.335, 13.386], [0.118, 2.676, 16.05], [3.721, 6.305, 18.163], [4.614, 8.164, 14.337], [9.053, 0.303, 19.893], [0.516, 2.815, 14.356], [6.098, 7.315, 14.76], [6.945, 2.422, 13.247], [9.371, 2.442, 18.218], [8.219, 4.632, 13.387], [5.42, 0.327, 12.169], [7.254, 10.148, 14.398], [2.233, 9.278, 14.3], [2.5, 7.542, 18.805], [1.683, 0.22, 15.04], [10.052, 6.584, 11.915], [5.904, 4.414, 9.622], [0.249, 2.715, 19.708], [8.929, 9.164, 17.646]]}, "structure_after_r2SCAN": {"cell_angstrom": [10.5, 10.5, 29.0], "elements": "Si O Si O O Si Si O Si O O O O Si O Si O O O O Si O Si O O Si Si Si O O O O Si O O Si O O O Si O O O Si O Si O O O O O O O Si Si O O O O O O O Si Si Si O Si O O Si O O O Hf O O O Hf Hf O Hf O O O O O O O O O O Hf O O O Hf O O O Hf O O O O O Hf O O O Hf O Hf O Hf Hf O Hf O O O O O Hf Hf O Hf Hf O O O Hf O Hf Hf O O Hf O O O Hf O Hf Hf O Ge O Ti Ge O O O O O Ge Ge O O O O O O Ge Ge O O Ti O", "tags": "000011000110111111111010000111101010110101001101010011001110000000001100122111212212122122211111112122112221221221221211122211112212211221222111111111111111111111111111", "positions_angstrom": [[4.75, 7.036, 8.584], [2.42, 5.132, 5.838], [0.911, 1.338, 6.102], [9.968, 1.146, 5.334], [9.349, 7.679, 14.904], [7.106, 5.45, 9.202], [4.015, 5.354, 6.215], [6.361, 6.863, 8.794], [9.177, 10.267, 5.766], [2.119, 6.593, 14.454], [4.332, 2.43, 11.055], [8.077, 5.046, 7.936], [5.118, 4.641, 12.063], [4.381, 0.799, 10.954], [9.399, 2.267, 13.512], [2.82, 7.925, 13.832], [3.158, 4.54, 10.144], [2.763, 7.865, 12.202], [4.627, 0.61, 9.36], [1.734, 8.796, 9.776], [1.838, 4.896, 9.254], [4.184, 5.686, 7.824], [3.02, 8.615, 10.775], [8.884, 2.545, 8.048], [4.571, 6.675, 5.427], [6.017, 2.934, 6.19], [1.333, 4.062, 6.431], [8.303, 1.34, 10.664], [4.817, 2.324, 15.153], [8.22, 5.657, 10.371], [3.224, 10.19, 11.168], [9.097, 10.41, 7.406], [2.02, 4.996, 14.724], [2.568, 8.235, 5.446], [2.206, 0.416, 16.644], [8.727, 3.839, 7.075], [8.822, 3.984, 20.025], [7.056, 1.252, 9.656], [7.56, 3.459, 5.986], [9.802, 6.076, 10.443], [10.188, 4.301, 6.438], [8.342, 2.865, 11.257], [1.618, 2.688, 5.596], [0.97, 7.788, 8.799], [1.896, 6.437, 8.754], [9.452, 1.354, 16.944], [4.386, 8.223, 7.523], [5.418, 5.538, 14.973], [6.209, 0.022, 7.442], [9.643, 0.89, 9.872], [0.701, 8.116, 7.264], [10.209, 9.089, 5.246], [0.398, 4.883, 10.082], [4.62, 4.022, 10.673], [6.171, 10.5, 5.812], [0.667, 1.459, 7.702], [10.053, 7.33, 9.442], [8.123, 0.314, 11.9], [4.126, 7.665, 9.988], [5.818, 1.536, 5.351], [7.659, 10.104, 5.236], [1.819, 3.884, 7.953], [4.148, 8.184, 5.9], [5.887, 1.155, 8.552], [1.2, 8.951, 5.96], [4.926, 4.071, 5.798], [9.696, 1.158, 8.292], [5.078, 9.391, 5.311], [6.763, 7.801, 16.174], [8.193, 3.106, 12.861], [1.77, 10.483, 5.972], [5.759, 2.565, 7.761], [5.882, 1.829, 18.162], [3.56, 2.308, 23.454], [-0.44, 9.312, 21.866], [0.72, 4.083, 20.166], [-0.195, 0.362, 17.951], [4.602, 9.405, 19.842], [6.226, 7.558, 22.351], [8.448, 5.764, 18.174], [3.563, 5.807, 23.453], [2.417, 0.559, 23.876], [6.001, 3.887, 20.095], [4.859, 7.557, 23.824], [0.552, 4.434, 14.168], [-0.438, 5.81, 21.866], [4.81, 9.311, 21.867], [5.904, 9.27, 18.333], [-0.393, 4.058, 23.82], [7.336, 2.308, 22.062], [7.338, 5.809, 22.06], [2.107, 4.281, 18.219], [5.933, 7.563, 20.197], [7.976, 0.713, 16.626], [1.218, 2.396, 18.514], [4.558, 5.864, 19.754], [2.018, 4.551, 16.273], [0.675, 0.572, 20.235], [7.666, 4.059, 23.874], [7.372, 4.114, 18.501], [4.808, 2.31, 21.867], [2.418, 7.56, 23.875], [3.148, 4.211, 13.902], [8.692, 7.61, 19.871], [-0.443, 2.308, 21.863], [8.812, 2.308, 23.45], [2.416, 4.059, 23.878], [6.743, 3.711, 16.655], [4.858, 4.058, 23.823], [8.814, 9.308, 23.454], [5.848, 0.584, 20.26], [8.811, 5.808, 23.451], [-0.39, 0.56, 23.823], [8.752, 6.47, 13.487], [0.975, 4.059, 22.35], [2.088, 9.31, 22.064], [8.373, 9.198, 15.682], [4.81, 5.808, 21.866], [0.756, 5.984, 18.368], [10.084, -0.022, 15.516], [3.404, 4.116, 19.963], [7.668, 0.561, 23.878], [3.562, 9.309, 23.452], [6.225, 0.559, 22.352], [5.954, 5.767, 18.357], [-0.585, 9.353, 19.607], [7.166, 7.453, 18.434], [1.484, 1.566, 14.219], [2.085, 2.31, 22.065], [2.089, 5.808, 22.064], [4.543, 2.379, 19.724], [4.858, 0.56, 23.825], [0.975, 0.558, 22.348], [9.787, 5.84, 19.77], [3.925, 3.195, 17.791], [7.337, 9.309, 22.07], [0.977, 7.559, 22.349], [3.395, 0.537, 19.346], [7.668, 7.556, 23.877], [-0.391, 7.56, 23.822], [6.224, 4.059, 22.349], [0.7, 7.499, 20.292], [5.069, 3.967, 13.9], [7.227, 0.302, 18.539], [1.337, 8.971, 18.404], [5.284, 2.757, 16.72], [3.372, 7.79, 19.96], [1.692, 0.541, 18.372], [6.812, 0.542, 13.04], [6.969, 7.27, 13.413], [-0.362, 2.587, 16.152], [3.158, 6.146, 18.277], [4.349, 8.083, 14.395], [8.506, 0.18, 19.984], [0.223, 2.744, 14.507], [5.832, 7.216, 14.756], [6.78, 2.349, 13.318], [8.839, 2.326, 18.291], [8.074, 4.584, 13.441], [5.388, 0.272, 12.113], [7.105, 10.013, 14.36], [1.962, 9.216, 14.322], [1.91, 7.364, 18.915], [1.323, 0.078, 15.154], [9.959, 6.584, 11.971], [5.895, 4.429, 9.68], [-0.338, 2.526, 19.817], [8.467, 9.009, 17.808]]}, "run_times": ["melt and quench of 2 cells with the learned potential PET-MAD, 64 runs (168 atoms): 2,478 to 6,967 s each on 4 vCPUs (AMD EPYC, Intel Xeon).", "r²SCAN relaxation, 127 runs (168 atoms): 91 to 1,007 s each on 16 vCPUs (AMD EPYC, Intel Xeon).", "HSE06 single point, 4 runs (168 atoms): 656 to 1,028 s each on 16 vCPUs (AMD EPYC, Intel Xeon)."]}